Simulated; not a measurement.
{"material": "VB₂ on β-Ga₂O₃(100)", "family": "contacts to zinc oxide and gallium oxide", "design": {"semiconductor": "beta-Ga2O3", "face": "(100)", "contact": "VB2"}, "name": "VB₂ on β-Ga₂O₃(100)", "semiconductor": "beta-Ga2O3", "semiconductor_face": "(100)", "contact": "VB2", "contact_structure": "relaxed from COD 2107290", "contact_space_group": "P6/mmm", "spin": "none, so any magnetic order is left out", "terminating_element": null, "segregated_element": null, "method": "Periodic cells of alternating semiconductor and contact, each with two interfaces and its own orientation of the contact, which takes the strain. The learned potential PET-MAD chose each cell's endings and arrangement. The DFT code then relaxed all but the semiconductor's middle in r²SCAN (PAW, 480 eV). A barrier joins r²SCAN's Fermi level to the bulk's HSE06 band edges through the electrostatic potential in that middle. It and the interface energy are means of the cell's two interfaces. The interface energy is against the bulk semiconductor and the strained contact, whose strain energy is the learned potential's, at the chemical potentials given, which are in the middle of any range that is left free, and against the pure element for any added atoms. That with no reservoir has each cell at the potentials that favour it least, of those that the two crystals allow. A relaxation has settled once its forces are under 0.12 eV/Å and the next step promises under 0.03 eV, or once they are under 0.35 eV/Å and two steps have gained under 0.03 eV.", "check_against_measurements": {"summary": "This method failed its comparison with measurements on such contacts. Against published electron barriers of 28 contacts on ZnO and β-Ga₂O₃, it was 0.57 eV off (root mean square), and 0.28 eV too low on average. The difference between two contacts was 0.75 eV off, which is worse than the 0.25 eV of predicting none, as it makes barriers vary with the metal far more than measured ones do. Compounds and interface energies are unchecked. That comparison came before the search was made to favour stoichiometric faces, and a rerun of most of its cases was still worse than predicting none. The calculated gaps of ZnO and β-Ga₂O₃ are only 2.50 and 4.19 eV, against a measured 3.35 (as quoted in Allen's thesis, University of Canterbury, 2008) and 4.88 (as quoted by Mock et al., Physical Review B 96, 245205, 2017), so hole barriers are probably too low. So these values are this method's, and aren't known to be a real contact's.", "properties": {}}, "notes": ["every interface is clean and at 0 K; the search lets the outer 3 to 4 Å of each crystal mix, which for a reactive metal can take up most or all of the contact, as that may be only 11 Å thick", "the search is short and can miss the lowest arrangement, and the barriers have no image lowering or band bending", "the k-mesh is shifted to leave out the zone's centre, so states at a band's very edge aren't sampled; a negative barrier means that the Fermi level lies in the band, and its size is rough", "in choosing the cells, any more or less O than a stoichiometric face has was priced at whichever end of the semiconductor's range of chemical potentials favours it least"], "caution": "Some of these results are doubtful; see the notes after them.", "electron_barrier_eV": 0.19, "hole_barrier_eV": 4.0, "hse06_band_gap_eV": 4.19, "interface_energy_J_per_m2": 0.09, "interface_energy_with_no_reservoir_J_per_m2": 3.06, "values_are": "means over the cells", "cells_without_a_result": 0, "barrier_standard_error_eV": 0.29, "barrier_standard_error_is": "from the difference between a cell's two interfaces", "chemical_potentials_against_the_elements_eV": {"Ga": -2.61, "O": -1.74, "V": -1.16, "B": -0.58}, "cells": [{"contact_face": "(10-10)", "contact_strains_percent": [0.9, -2.7], "area_angstrom2": 35.3, "formula": "B40Ga32O52V26", "electron_barrier_eV": 0.35, "hole_barrier_eV": 3.83, "interface_energy_J_per_m2": -0.13, "rough_electron_barriers_at_the_semiconductors_upper_and_lower_faces_from_the_field_in_its_middle_eV": [-0.22, 0.93], "k_mesh": [6, 4, 1], "largest_force_eV_per_angstrom": 0.051, "relaxation_settled": true, "thickest_mixed_layer_angstrom": 0.0, "contact_atoms": 66, "contact_atoms_over_3.6_angstrom_from_the_semiconductors": 48, "structure_from_the_learned_potential": {"lattice_angstrom": [[0.0, 5.808, 0.0], [-6.077, 0.0, 0.0], [0.006, -1.429, 40.442]], "species": ["V", "V", "V", "V", "B", "B", "B", "B", "B", "B", "B", "B", "V", "V", "V", "V", "V", "O", "O", "Ga", "O", "O", "O", "O", "O", "O", "Ga", "Ga", "Ga", "Ga", "O", "O", "O", "O", "Ga", "Ga", "Ga", "Ga", "O", "O", "O", "O", "O", "O", "O", "O", "Ga", "Ga", "Ga", "Ga", "O", "O", "O", "O", "Ga", "Ga", "Ga", "Ga", "O", "O", "O", "O", "O", "O", "O", "O", "Ga", "Ga", "Ga", "Ga", "O", "O", "O", "O", "Ga", "Ga", "Ga", "Ga", "O", "O", "O", "O", "O", "O", "O", "O", "Ga", "Ga", "Ga", "Ga", "O", "O", "O", "O", "Ga", "Ga", "Ga", "O", "O", "O", "O", "V", "V", "V", "V", "V", "B", "B", "B", "B", "B", "B", "B", "B", "V", "V", "V", "V", "B", "B", "B", "B", "B", "B", "B", "B", "V", "V", "V", "V", "B", "B", "B", "B", "B", "B", "B", "B", "V", "V", "V", "V", "B", "B", "B", "B", "B", "B", "B", "B"], "cartesian_positions_angstrom": [[-3.038, 1.443, -17.29], [-0.001, 1.443, -17.29], [-0.001, 4.346, -17.289], [-3.038, 4.346, -17.288], [-1.52, -0.006, -16.427], [-1.52, 2.889, -16.417], [-4.557, -0.012, -16.398], [-4.558, 2.897, -16.392], [-1.52, 4.344, -15.498], [-1.52, 1.44, -15.485], [-4.558, 1.442, -15.463], [-4.558, 4.346, -15.427], [-3.02, -0.022, -14.813], [-0.021, -0.023, -14.813], [-3.025, 2.906, -14.807], [-0.016, 2.906, -14.806], [-4.552, 4.355, -13.166], [-3.259, 5.771, -12.996], [-5.858, 5.768, -12.998], [-4.562, 1.407, -12.865], [-5.873, 2.913, -12.929], [-3.244, 2.912, -12.927], [-4.557, 4.221, -11.021], [-4.558, 1.594, -10.98], [-1.519, 1.676, -10.949], [-1.52, 4.244, -10.928], [-0.085, 2.967, -10.804], [-2.955, 2.965, -10.805], [-1.518, 0.064, -10.072], [-4.556, -0.018, -9.974], [-3.028, 0.052, -9.002], [-0.007, 0.051, -9.003], [-3.055, 2.909, -8.892], [-6.06, 2.909, -8.891], [-1.52, 2.932, -7.858], [-4.558, 2.928, -7.824], [-0.006, 5.749, -7.04], [-3.032, 5.75, -7.039], [-1.519, 4.538, -6.987], [-4.557, 4.551, -6.99], [-1.519, 1.344, -6.894], [-4.558, 1.338, -6.883], [-3.035, 0.154, -5.06], [-0.002, 0.154, -5.06], [-3.038, 2.77, -4.931], [0.0, 2.77, -4.931], [-1.519, 1.561, -4.864], [-4.557, 1.561, -4.864], [-3.038, 4.38, -4.054], [0.0, 4.38, -4.054], [-1.519, 4.423, -3.02], [-4.557, 4.423, -3.02], [-1.519, 1.426, -2.931], [-4.557, 1.426, -2.931], [0.0, 1.469, -1.897], [-3.038, 1.469, -1.897], [-1.519, 4.288, -1.087], [-4.557, 4.288, -1.087], [0.0, 3.079, -1.02], [-3.038, 3.079, -1.02], [0.0, 5.69, -0.913], [-3.038, 5.69, -0.913], [-1.519, 4.504, 0.913], [-4.557, 4.504, 0.913], [-1.519, 1.308, 1.02], [-4.557, 1.308, 1.02], [0.0, 0.099, 1.087], [-3.038, 0.099, 1.087], [-1.519, 2.918, 1.897], [-4.557, 2.918, 1.897], [0.0, 2.961, 2.931], [-3.038, 2.961, 2.931], [0.0, 5.772, 3.02], [-3.038, 5.772, 3.02], [-4.557, 0.006, 4.054], [-1.519, 0.006, 4.054], [0.0, 2.826, 4.864], [-3.038, 2.826, 4.864], [-4.557, 1.616, 4.931], [-1.519, 1.616, 4.931], [-4.556, 4.238, 5.074], [-1.518, 4.236, 5.07], [-0.003, 3.05, 6.914], [-3.035, 3.05, 6.914], [-3.036, 5.664, 7.04], [-0.003, 5.663, 7.04], [-4.558, 4.459, 7.024], [-1.52, 4.453, 7.024], [-0.038, 1.474, 7.903], [-2.996, 1.474, 7.904], [-4.557, 1.492, 8.933], [-1.517, 1.49, 9.005], [-4.558, 4.336, 9.002], [-1.519, 4.338, 9.011], [-3.037, 4.367, 9.987], [-0.002, 4.367, 9.986], [-4.555, 1.47, 10.814], [-6.033, 0.137, 10.979], [-3.079, 0.136, 10.98], [-6.036, 2.794, 10.991], [-3.077, 2.794, 10.992], [-1.514, 1.465, 11.23], [-0.023, 5.82, 12.964], [-3.007, 5.82, 12.965], [-0.022, 2.919, 12.97], [-3.008, 2.92, 12.971], [-1.515, 1.465, 13.538], [-4.553, 1.464, 13.547], [-4.554, 4.369, 13.556], [-1.515, 4.369, 13.596], [-4.553, 5.818, 14.507], [-4.554, 2.92, 14.508], [-1.515, 5.825, 14.534], [-1.515, 2.914, 14.535], [-6.071, 1.464, 15.395], [-3.035, 1.464, 15.395], [-6.069, 4.369, 15.414], [-3.037, 4.369, 15.415], [-1.515, 2.916, 16.26], [-4.553, 2.916, 16.249], [-1.515, 5.822, 16.259], [-4.553, 5.822, 16.248], [-1.515, 1.465, 17.125], [-4.553, 1.465, 17.119], [-1.515, 4.369, 17.126], [-4.553, 4.369, 17.123], [-6.071, 5.821, 17.991], [-3.035, 5.821, 17.991], [-6.071, 2.918, 17.99], [-3.035, 2.918, 17.99], [-1.514, 1.466, 18.844], [-4.553, 1.466, 18.843], [-1.514, 4.37, 18.845], [-4.553, 4.37, 18.844], [-1.514, 5.822, 19.711], [-4.552, 5.822, 19.714], [-1.514, 2.917, 19.712], [-4.552, 2.917, 19.714], [-6.07, 4.369, 20.566], [-3.034, 4.37, 20.566], [-6.07, 1.466, 20.568], [-3.034, 1.466, 20.568], [-1.514, 5.822, 21.428], [-4.552, 5.822, 21.436], [-1.514, 2.917, 21.431], [-4.552, 2.917, 21.435], [-1.514, 4.37, 22.294], [-4.552, 4.369, 22.309], [-1.514, 1.465, 22.297], [-4.552, 1.466, 22.31]]}, "structure_relaxed_in_r2scan": {"lattice_angstrom": [[0.0, 5.808, 0.0], [-6.077, 0.0, 0.0], [0.003, -1.431, 40.421]], "species": ["V", "V", "V", "V", "B", "B", "B", "B", "B", "B", "B", "B", "V", "V", "V", "V", "V", "O", "O", "Ga", "O", "O", "O", "O", "O", "O", "Ga", "Ga", "Ga", "Ga", "O", "O", "O", "O", "Ga", "Ga", "Ga", "Ga", "O", "O", "O", "O", "O", "O", "O", "O", "Ga", "Ga", "Ga", "Ga", "O", "O", "O", "O", "Ga", "Ga", "Ga", "Ga", "O", "O", "O", "O", "O", "O", "O", "O", "Ga", "Ga", "Ga", "Ga", "O", "O", "O", "O", "Ga", "Ga", "Ga", "Ga", "O", "O", "O", "O", "O", "O", "O", "O", "Ga", "Ga", "Ga", "Ga", "O", "O", "O", "O", "Ga", "Ga", "Ga", "O", "O", "O", "O", "V", "V", "V", "V", "V", "B", "B", "B", "B", "B", "B", "B", "B", "V", "V", "V", "V", "B", "B", "B", "B", "B", "B", "B", "B", "V", "V", "V", "V", "B", "B", "B", "B", "B", "B", "B", "B", "V", "V", "V", "V", "B", "B", "B", "B", "B", "B", "B", "B"], "cartesian_positions_angstrom": [[-3.035, 1.44, -17.258], [-0.005, 1.44, -17.258], [0.007, 4.344, -17.262], [-3.047, 4.344, -17.261], [-1.52, -0.004, -16.393], [-1.52, 2.886, -16.389], [-4.558, -0.016, -16.395], [-4.558, 2.896, -16.381], [-1.52, 4.347, -15.499], [-1.52, 1.435, -15.454], [-4.558, 1.441, -15.459], [-4.558, 4.342, -15.423], [-3.052, -0.023, -14.797], [0.013, -0.023, -14.797], [-3.036, 2.905, -14.798], [-0.003, 2.906, -14.798], [-4.558, 4.338, -13.166], [-3.264, 5.779, -12.961], [-5.851, 5.779, -12.961], [-4.558, 1.41, -12.83], [-5.872, 2.912, -12.858], [-3.243, 2.912, -12.858], [-4.557, 4.223, -10.979], [-4.558, 1.593, -10.927], [-1.519, 1.681, -10.897], [-1.519, 4.246, -10.885], [-0.081, 2.97, -10.82], [-2.958, 2.97, -10.82], [-1.519, 0.064, -10.054], [-4.557, -0.018, -9.96], [-3.03, 0.049, -8.969], [-0.008, 0.049, -8.969], [-3.055, 2.916, -8.874], [-6.059, 2.916, -8.874], [-1.519, 2.936, -7.864], [-4.557, 2.932, -7.826], [-0.006, 5.744, -7.037], [-3.032, 5.744, -7.037], [-1.519, 4.531, -6.946], [-4.557, 4.544, -6.945], [-1.519, 1.345, -6.871], [-4.557, 1.337, -6.859], [-3.036, 0.164, -5.026], [-0.002, 0.164, -5.026], [-3.038, 2.77, -4.931], [0.0, 2.77, -4.931], [-1.519, 1.561, -4.864], [-4.557, 1.561, -4.864], [-3.038, 4.38, -4.054], [0.0, 4.38, -4.054], [-1.519, 4.423, -3.02], [-4.557, 4.423, -3.02], [-1.519, 1.426, -2.931], [-4.557, 1.426, -2.931], [0.0, 1.469, -1.897], [-3.038, 1.469, -1.897], [-1.519, 4.288, -1.087], [-4.557, 4.288, -1.087], [0.0, 3.079, -1.02], [-3.038, 3.079, -1.02], [0.0, 5.69, -0.913], [-3.038, 5.69, -0.913], [-1.519, 4.504, 0.913], [-4.557, 4.504, 0.913], [-1.519, 1.308, 1.02], [-4.557, 1.308, 1.02], [0.0, 0.099, 1.087], [-3.038, 0.099, 1.087], [-1.519, 2.918, 1.897], [-4.557, 2.918, 1.897], [0.0, 2.961, 2.931], [-3.038, 2.961, 2.931], [0.0, 5.772, 3.02], [-3.038, 5.772, 3.02], [-4.557, 0.006, 4.054], [-1.519, 0.006, 4.054], [0.0, 2.826, 4.864], [-3.038, 2.826, 4.864], [-4.557, 1.616, 4.931], [-1.519, 1.616, 4.931], [-4.557, 4.23, 5.046], [-1.519, 4.227, 5.038], [-0.007, 3.049, 6.884], [-3.029, 3.049, 6.884], [-3.03, 5.658, 6.989], [-0.006, 5.658, 6.99], [-4.556, 4.459, 7.022], [-1.518, 4.447, 7.025], [-0.045, 1.461, 7.884], [-2.99, 1.461, 7.884], [-4.556, 1.483, 8.861], [-1.518, 1.485, 8.975], [-4.556, 4.337, 8.969], [-1.518, 4.341, 8.995], [-3.042, 4.362, 9.981], [0.006, 4.362, 9.981], [-4.556, 1.463, 10.751], [-6.013, 0.148, 10.945], [-3.1, 0.148, 10.945], [-6.012, 2.774, 10.956], [-3.1, 2.774, 10.956], [-1.518, 1.463, 11.244], [-0.044, 5.824, 12.959], [-2.99, 5.824, 12.959], [-0.044, 2.908, 12.961], [-2.99, 2.908, 12.962], [-1.517, 1.463, 13.555], [-4.555, 1.462, 13.541], [-4.555, 4.366, 13.485], [-1.517, 4.366, 13.622], [-4.555, 5.806, 14.48], [-4.555, 2.927, 14.481], [-1.517, 5.826, 14.535], [-1.517, 2.907, 14.537], [-6.076, 1.463, 15.373], [-3.034, 1.463, 15.373], [-6.076, 4.367, 15.381], [-3.034, 4.367, 15.381], [-1.517, 2.914, 16.254], [-4.555, 2.915, 16.227], [-1.517, 5.819, 16.253], [-4.555, 5.818, 16.226], [-1.517, 1.463, 17.123], [-4.555, 1.463, 17.104], [-1.517, 4.367, 17.12], [-4.555, 4.367, 17.109], [-6.071, 5.818, 17.984], [-3.038, 5.818, 17.984], [-6.071, 2.916, 17.988], [-3.039, 2.916, 17.988], [-1.517, 1.464, 18.834], [-4.555, 1.462, 18.827], [-1.517, 4.366, 18.833], [-4.555, 4.366, 18.829], [-1.516, 5.818, 19.708], [-4.555, 5.819, 19.708], [-1.517, 2.916, 19.712], [-4.555, 2.913, 19.71], [-6.073, 4.366, 20.555], [-3.036, 4.366, 20.555], [-6.072, 1.461, 20.561], [-3.038, 1.461, 20.561], [-1.516, 5.82, 21.423], [-4.555, 5.817, 21.427], [-1.516, 2.915, 21.428], [-4.555, 2.913, 21.422], [-1.516, 4.37, 22.295], [-4.555, 4.367, 22.299], [-1.516, 1.462, 22.298], [-4.555, 1.457, 22.302]]}}, {"contact_face": "(10-10)", "contact_strains_percent": [1.8, -3.6], "area_angstrom2": 35.3, "formula": "B40Ga30O48V26", "electron_barrier_eV": 0.02, "hole_barrier_eV": 4.16, "interface_energy_J_per_m2": 0.32, "k_mesh": [6, 4, 1], "largest_force_eV_per_angstrom": 0.074, "relaxation_settled": true, "thickest_mixed_layer_angstrom": 0.0, "contact_atoms": 66, "contact_atoms_over_3.6_angstrom_from_the_semiconductors": 48, "structure_from_the_learned_potential": {"lattice_angstrom": [[0.0, 5.808, 0.0], [-6.077, 0.0, 0.0], [0.003, 1.455, 38.565]], "species": ["V", "V", "V", "V", "B", "B", "B", "B", "B", "B", "B", "B", "V", "V", "V", "V", "V", "O", "O", "O", "O", "Ga", "Ga", "Ga", "O", "O", "O", "O", "Ga", "Ga", "Ga", "Ga", "O", "O", "O", "O", "O", "O", "O", "O", "Ga", "Ga", "Ga", "Ga", "O", "O", "O", "O", "Ga", "Ga", "Ga", "Ga", "O", "O", "O", "O", "O", "O", "O", "O", "Ga", "Ga", "Ga", "Ga", "O", "O", "O", "O", "Ga", "Ga", "Ga", "Ga", "O", "O", "O", "O", "O", "O", "O", "O", "Ga", "Ga", "Ga", "Ga", "O", "O", "O", "O", "Ga", "Ga", "Ga", "O", "O", "O", "O", "V", "V", "V", "V", "V", "B", "B", "B", "B", "B", "B", "B", "B", "V", "V", "V", "V", "B", "B", "B", "B", "B", "B", "B", "B", "V", "V", "V", "V", "B", "B", "B", "B", "B", "B", "B", "B", "V", "V", "V", "V", "B", "B", "B", "B", "B", "B", "B", "B"], "cartesian_positions_angstrom": [[-6.072, 4.368, -15.416], [-6.072, 1.466, -15.416], [-3.034, 1.466, -15.407], [-3.034, 4.368, -15.406], [-4.548, 0.012, -14.542], [-1.523, 0.012, -14.542], [-4.553, 2.918, -14.535], [-1.516, 2.918, -14.535], [-6.073, 0.013, -13.629], [-3.035, 0.014, -13.594], [-3.034, 2.918, -13.574], [-6.072, 2.918, -13.566], [-4.58, 1.471, -12.964], [-1.486, 1.472, -12.964], [-4.581, 4.363, -12.962], [-1.485, 4.363, -12.962], [-6.072, 2.916, -11.236], [-1.556, 1.586, -10.993], [-4.519, 1.587, -10.992], [-1.555, 4.252, -10.981], [-4.516, 4.253, -10.981], [-3.037, 2.918, -10.816], [-1.515, 0.017, -9.983], [-4.558, 0.018, -9.981], [-6.075, 0.047, -9.008], [-3.036, 0.048, -9.0], [-6.075, 2.895, -9.006], [-3.038, 2.897, -8.935], [-1.478, 2.914, -7.904], [-4.597, 2.914, -7.903], [-0.0, 5.741, -7.023], [-3.038, 5.736, -7.022], [-1.516, 4.53, -7.035], [-4.559, 4.531, -7.035], [-1.516, 1.336, -6.914], [-4.559, 1.335, -6.914], [-3.038, 0.149, -5.072], [0.001, 0.15, -5.07], [-3.038, 2.77, -4.931], [0.0, 2.77, -4.931], [-1.519, 1.561, -4.864], [-4.557, 1.561, -4.864], [-3.038, 4.38, -4.054], [0.0, 4.38, -4.054], [-1.519, 4.423, -3.02], [-4.557, 4.423, -3.02], [-1.519, 1.426, -2.931], [-4.557, 1.426, -2.931], [0.0, 1.469, -1.897], [-3.038, 1.469, -1.897], [-1.519, 4.288, -1.087], [-4.557, 4.288, -1.087], [0.0, 3.079, -1.02], [-3.038, 3.079, -1.02], [0.0, 5.69, -0.913], [-3.038, 5.69, -0.913], [-1.519, 4.504, 0.913], [-4.557, 4.504, 0.913], [-1.519, 1.308, 1.02], [-4.557, 1.308, 1.02], [0.0, 0.099, 1.087], [-3.038, 0.099, 1.087], [-1.519, 2.918, 1.897], [-4.557, 2.918, 1.897], [0.0, 2.961, 2.931], [-3.038, 2.961, 2.931], [0.0, 5.772, 3.02], [-3.038, 5.772, 3.02], [-4.557, 0.006, 4.054], [-1.519, 0.006, 4.054], [0.0, 2.826, 4.864], [-3.038, 2.826, 4.864], [-4.557, 1.616, 4.931], [-1.519, 1.616, 4.931], [-4.556, 4.237, 5.073], [-1.518, 4.236, 5.069], [-0.002, 3.051, 6.914], [-3.036, 3.05, 6.914], [-0.004, 5.663, 7.038], [-3.036, 5.664, 7.038], [-4.558, 4.46, 7.023], [-1.52, 4.454, 7.023], [-0.04, 1.473, 7.902], [-2.996, 1.473, 7.904], [-4.557, 1.491, 8.932], [-1.517, 1.49, 9.005], [-4.558, 4.335, 8.999], [-1.519, 4.337, 9.009], [-3.037, 4.367, 9.985], [-0.002, 4.367, 9.984], [-4.555, 1.47, 10.812], [-6.032, 0.134, 10.981], [-3.08, 0.132, 10.983], [-3.078, 2.796, 10.995], [-6.034, 2.796, 10.994], [-1.515, 1.465, 11.239], [-3.006, 5.828, 12.964], [-0.024, 5.827, 12.964], [-3.008, 2.912, 12.97], [-0.022, 2.912, 12.97], [-1.515, 1.465, 13.568], [-4.553, 1.464, 13.582], [-4.554, 4.37, 13.599], [-1.515, 4.37, 13.631], [-3.036, 1.466, 14.538], [-6.072, 1.465, 14.538], [-3.041, 4.371, 14.547], [-6.067, 4.371, 14.547], [-4.553, 2.918, 15.412], [-4.553, 5.824, 15.412], [-1.515, 5.823, 15.419], [-1.515, 2.918, 15.419], [-3.035, 4.37, 16.278], [-3.035, 1.466, 16.276], [-6.072, 4.37, 16.278], [-6.072, 1.466, 16.276], [-4.553, 4.371, 17.13], [-4.553, 1.467, 17.128], [-1.515, 4.371, 17.13], [-1.515, 1.467, 17.13], [-6.072, 2.919, 18.0], [-6.072, 5.823, 18.0], [-3.034, 2.919, 18.0], [-3.034, 5.823, 18.0], [-4.553, 4.371, 18.856], [-4.553, 1.467, 18.855], [-1.515, 4.371, 18.857], [-1.515, 1.467, 18.856], [-6.071, 4.371, 19.712], [-6.071, 1.467, 19.711], [-3.033, 4.371, 19.713], [-3.033, 1.467, 19.712], [-1.513, 2.92, 20.568], [-1.513, 5.823, 20.568], [-4.552, 2.919, 20.568], [-4.552, 5.823, 20.568], [-6.071, 4.371, 21.438], [-6.071, 1.467, 21.438], [-3.033, 4.371, 21.44], [-3.033, 1.467, 21.438], [-1.513, 4.371, 22.292], [-1.514, 1.467, 22.29], [-4.55, 4.371, 22.292], [-4.55, 1.467, 22.29]]}, "structure_relaxed_in_r2scan": {"lattice_angstrom": [[0.0, 5.808, 0.0], [-6.077, 0.0, 0.0], [0.001, 1.446, 38.583]], "species": ["V", "V", "V", "V", "B", "B", "B", "B", "B", "B", "B", "B", "V", "V", "V", "V", "V", "O", "O", "O", "O", "Ga", "Ga", "Ga", "O", "O", "O", "O", "Ga", "Ga", "Ga", "Ga", "O", "O", "O", "O", "O", "O", "O", "O", "Ga", "Ga", "Ga", "Ga", "O", "O", "O", "O", "Ga", "Ga", "Ga", "Ga", "O", "O", "O", "O", "O", "O", "O", "O", "Ga", "Ga", "Ga", "Ga", "O", "O", "O", "O", "Ga", "Ga", "Ga", "Ga", "O", "O", "O", "O", "O", "O", "O", "O", "Ga", "Ga", "Ga", "Ga", "O", "O", "O", "O", "Ga", "Ga", "Ga", "O", "O", "O", "O", "V", "V", "V", "V", "V", "B", "B", "B", "B", "B", "B", "B", "B", "V", "V", "V", "V", "B", "B", "B", "B", "B", "B", "B", "B", "V", "V", "V", "V", "B", "B", "B", "B", "B", "B", "B", "B", "V", "V", "V", "V", "B", "B", "B", "B", "B", "B", "B", "B"], "cartesian_positions_angstrom": [[-6.075, 4.369, -15.389], [-6.075, 1.475, -15.389], [-3.038, 1.471, -15.374], [-3.038, 4.373, -15.374], [-4.544, 0.018, -14.518], [-1.531, 0.018, -14.519], [-4.558, 2.923, -14.534], [-1.518, 2.923, -14.534], [-6.076, 0.018, -13.637], [-3.037, 0.018, -13.526], [-3.037, 2.922, -13.589], [-6.076, 2.923, -13.582], [-4.59, 1.49, -12.955], [-1.485, 1.49, -12.955], [-4.589, 4.354, -12.952], [-1.486, 4.354, -12.952], [-6.077, 2.92, -11.242], [-1.558, 1.59, -10.947], [-4.519, 1.59, -10.947], [-1.558, 4.253, -10.936], [-4.518, 4.253, -10.936], [-3.038, 2.92, -10.814], [-1.52, 0.02, -9.951], [-4.556, 0.02, -9.951], [-6.077, 0.045, -8.961], [-3.038, 0.047, -8.95], [-6.076, 2.898, -8.976], [-3.038, 2.9, -8.9], [-1.481, 2.918, -7.899], [-4.595, 2.918, -7.899], [0.0, 5.735, -7.016], [-3.038, 5.728, -7.013], [-1.516, 4.522, -6.98], [-4.561, 4.522, -6.98], [-1.515, 1.336, -6.877], [-4.561, 1.336, -6.877], [-3.038, 0.158, -5.037], [0.0, 0.159, -5.033], [-3.038, 2.77, -4.931], [0.0, 2.77, -4.931], [-1.519, 1.561, -4.864], [-4.557, 1.561, -4.864], [-3.038, 4.38, -4.054], [0.0, 4.38, -4.054], [-1.519, 4.423, -3.02], [-4.557, 4.423, -3.02], [-1.519, 1.426, -2.931], [-4.557, 1.426, -2.931], [0.0, 1.469, -1.897], [-3.038, 1.469, -1.897], [-1.519, 4.288, -1.087], [-4.557, 4.288, -1.087], [0.0, 3.079, -1.02], [-3.038, 3.079, -1.02], [0.0, 5.69, -0.913], [-3.038, 5.69, -0.913], [-1.519, 4.504, 0.913], [-4.557, 4.504, 0.913], [-1.519, 1.308, 1.02], [-4.557, 1.308, 1.02], [0.0, 0.099, 1.087], [-3.038, 0.099, 1.087], [-1.519, 2.918, 1.897], [-4.557, 2.918, 1.897], [0.0, 2.961, 2.931], [-3.038, 2.961, 2.931], [0.0, 5.772, 3.02], [-3.038, 5.772, 3.02], [-4.557, 0.006, 4.054], [-1.519, 0.006, 4.054], [0.0, 2.826, 4.864], [-3.038, 2.826, 4.864], [-4.557, 1.616, 4.931], [-1.519, 1.616, 4.931], [-4.557, 4.229, 5.037], [-1.519, 4.228, 5.033], [-0.003, 3.049, 6.878], [-3.034, 3.049, 6.878], [-0.003, 5.671, 6.981], [-3.034, 5.671, 6.981], [-4.556, 4.466, 7.013], [-1.518, 4.459, 7.016], [-0.037, 1.468, 7.9], [-2.999, 1.468, 7.9], [-4.556, 1.486, 8.9], [-1.518, 1.488, 8.977], [-4.556, 4.338, 8.95], [-1.518, 4.341, 8.962], [-3.038, 4.366, 9.952], [0.002, 4.366, 9.952], [-4.556, 1.466, 10.814], [-6.036, 0.133, 10.937], [-3.076, 0.133, 10.937], [-3.075, 2.796, 10.948], [-6.037, 2.796, 10.948], [-1.517, 1.465, 11.242], [-3.004, 5.841, 12.953], [-0.031, 5.84, 12.954], [-3.004, 2.896, 12.956], [-0.031, 2.896, 12.956], [-1.517, 1.464, 13.584], [-4.556, 1.464, 13.59], [-4.556, 4.368, 13.528], [-1.518, 4.368, 13.639], [-3.035, 1.464, 14.536], [-6.076, 1.464, 14.536], [-3.049, 4.369, 14.52], [-6.062, 4.369, 14.52], [-4.555, 2.916, 15.375], [-4.555, 5.821, 15.375], [-1.518, 5.825, 15.39], [-1.518, 2.911, 15.39], [-3.039, 4.368, 16.266], [-3.039, 1.464, 16.271], [-6.072, 4.368, 16.266], [-6.072, 1.464, 16.271], [-4.555, 4.368, 17.127], [-4.555, 1.464, 17.128], [-1.517, 4.368, 17.125], [-1.517, 1.464, 17.135], [-6.076, 2.916, 18.016], [-6.076, 5.821, 18.016], [-3.035, 2.917, 18.017], [-3.035, 5.82, 18.017], [-4.555, 4.368, 18.859], [-4.556, 1.464, 18.859], [-1.518, 4.368, 18.857], [-1.517, 1.464, 18.861], [-6.075, 4.368, 19.724], [-6.074, 1.464, 19.728], [-3.036, 4.368, 19.726], [-3.037, 1.464, 19.726], [-1.516, 2.917, 20.569], [-1.516, 5.82, 20.568], [-4.557, 2.916, 20.568], [-4.557, 5.821, 20.568], [-6.075, 4.369, 21.45], [-6.074, 1.464, 21.459], [-3.036, 4.368, 21.456], [-3.036, 1.464, 21.458], [-1.52, 4.368, 22.313], [-1.52, 1.464, 22.318], [-4.552, 4.368, 22.314], [-4.553, 1.464, 22.319]]}}], "notes_on_the_results": {"notes": ["in cells 1 and 2 one or more of the contact's atoms have at least four O neighbours, as in their oxide, which the mixed layer's thickness can miss; the barrier is that of this reacted interface", "in cells 1 and 2 the two interfaces together hold much more O than the semiconductor's formula gives, as the search could add and remove atoms; a real contact with less O to draw on could have another barrier", "at electron barriers under 0.31 eV the Fermi level is inside r²SCAN's own conduction band, whose electrons may hold the barrier up", "a negative interface energy may mean that the two crystals gain by reacting, or may come from where a free chemical potential was put in its range. The barrier is that of the arrangements found, and another search could give a different one", "the search could add or remove atoms at the chemical potentials given, as if from a reservoir, and the interface energy includes what that gained; had the two crystals been their only source, with pure elements left over, the same cells would give 3.06 J/m², or less if those elements reacted in turn", "the valence edge is the highest level on the k-mesh, without spin–orbit coupling, so the gap and the hole barrier may be a little over this method's converged values"]}, "run_times": ["structure search with the learned potential PET-MAD, 4 runs (144 to 154 atoms): 650 to 980 s each on 16 vCPUs (AMD EPYC).", "r²SCAN relaxation, 2 runs (144 to 150 atoms): 134 to 187 s each on 16 vCPUs (AMD EPYC, Intel Xeon).", "r²SCAN single point (150 atoms): 401 s on 16 vCPUs (AMD EPYC).", "r²SCAN single point (144 atoms): 161 s on 16 vCPUs (AMD EPYC)."]}